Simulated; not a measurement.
{"formula": "Hf2ZrS", "space_group": "Cmcm", "property": "Bader charges", "method": {"name": "r²SCAN, with Bader's analysis of the density", "program": "our DFT code", "known_error": "In our tests on over 100 crystals, our DFT code's and VASP's mean charges of an element differed by 0.01 e in the median, and by about 0.3 e at most, in perchlorates, where our DFT code's match a calculation with all the electrons."}, "notes": ["A Bader charge is not an oxidation state: in a salt it's usually smaller, and in an alloy it also counts how the atoms share the space.", "Our own script averages the atoms' charges, and gives any maximum of the density on a bond between two like atoms of a non-metal or metalloid to those atoms.", "Electrons between the atoms, as in an electride, count as an atom's unless the density has a maximum there.", "The values leave out spin–orbit coupling."], "structure": {"cell": {"a": 3.586, "b": 10.111, "c": 8.385}, "sites": [["Hf", "8f", 0, 0.1381, 0.0457], ["Zr", "4c", 0, 0.4402, 0.25], ["S", "4c", 0, 0.7272, 0.25]], "relaxed_in": "r²SCAN", "starting_structure": "a calculated one from the Alexandria database"}, "values": {"mean_charges_e": {"Hf": 0.39, "Zr": 0.91, "S": -1.7}, "mean_basin_volumes_Å3": {"Hf": 19.4, "Zr": 17.4, "S": 19.7}}, "ground_state": {"method": "r²SCAN", "program": "our DFT code", "energy_above_hull_meV_per_atom": 94, "magnetic_order": "none"}, "run_times": {"this_property": ["Our DFT code, r²SCAN single point with Bader charges (8 atoms, 600 k-points): 68 s on 4 vCPUs (Intel Xeon)."]}}